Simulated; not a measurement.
{"formula": "Hg3MoTe2F6", "space_group": "C2/m", "property": "relaxed structure and formation energy", "method": {"name": "r²SCAN+U+rVV10 (U = 2.7 eV on Mo)", "program": "dft", "known_error": "On oxides and halides with a U in our tests, it missed measured formation enthalpies by 0.03 eV per atom and volumes by 2% on average; but in 131 F-rich crystals, r²SCAN+rVV10, mostly without a U, made every volume smaller than the measured one, by 6% on average. Its competing phases and elements may have used any of our builds. Put on one zero, their energies agreed within 0.13 meV per atom in nine of ten, but about one magnetic run in fifty ended in another state."}, "notes": ["DFT took every step of the relaxation. No distortion of lower symmetry was looked for, except any that an order of spins or orbitals brings, so the crystal may be unstable against one.", "The values with spin–orbit coupling rest on a further run, with no atom moved and the spins started along c. All the others leave it out.", "The hull is built from a list of measured and predicted phases of these elements, in the same method. Most of those were relaxed by a learned potential and then loosely by DFT, which in a few left the potential's cell as it was.", "The energies of the metals with a U, and of O₂, F₂ and Cl₂, each have a shift that is fitted to measured formation enthalpies.", "In our tests on fluorides of Cr and Co, the method favoured the metal's higher valence by about 0.2 eV per metal atom, which bears on the energy above the hull.", "A label such as Hg1 counts that element's sites, in the structure's order.", "Our list of phases has no other structure of this formula, so none was compared.", "r²SCAN+U+rVV10 can choose the wrong magnetic order, or give one to a crystal that really has none."], "caution": "Some of these results are doubtful; see the notes after them.", "values": {"formation_energy_eV_per_atom": -1.7, "energy_above_hull_meV_per_atom": 0, "band_gap_eV": 1.55, "gap_is_direct": false, "least_direct_gap_eV": 1.7, "density_g_per_cm3": 7.41, "volume_Å3_per_atom": 19.91, "magnetic_order": "ferromagnetic", "kind_of_order_is_decided_in_this_method": false, "net_moment_μB_per_formula_unit": 2.0, "formation_energy_with_spin_orbit_eV_per_atom": -1.696, "band_gap_with_spin_orbit_eV": 1.53, "dimensions_of_bonding": 2, "is_polar": false, "nearest_neighbours_Å": {"Mo–F": 1.94, "Hg–Te": 2.66}, "neighbours": {"Hg1": "2 Te at 2.66 Å (180° apart)", "Hg2": "2 Te at 2.67 Å (180° apart) [2 more Te at 3.64 Å]", "Mo": "6 F (2 at 1.94 and 4 at 1.98 Å) [MoF₆ octahedron, angles 83 to 97°]", "Te": "3 Hg (1 at 2.66 and 2 at 2.67 Å)", "F1": "1 Mo at 1.94 Å", "F2": "1 Mo at 1.98 Å"}, "shortest_distances_of_other_pairs_Å": {"Hg–F": 2.8, "Hg–Hg": 3.65, "Hg–Mo": 3.86}, "lowest_mixture_of_other_formulas": [{"formula": "MoF3", "space_group": "R-3c", "share_of_atoms": 0.333, "formation_energy_eV_per_atom": -2.793, "structure_is_from": "the Materials Project"}, {"formula": "TeF4", "space_group": "P2_12_12_1", "share_of_atoms": 0.312, "formation_energy_eV_per_atom": -2.248, "structure_is_from": "the Materials Project"}, {"formula": "HgTe", "space_group": "F-43m", "share_of_atoms": 0.208, "formation_energy_eV_per_atom": -0.161, "structure_is_from": "the Materials Project"}, {"formula": "Hg", "share_of_atoms": 0.146}], "energy_above_that_mixture_meV_per_atom": -33}, "structure": {"cell": {"a": 13.592, "b": 7.293, "c": 4.9, "beta": 100.28}, "sites": [["Hg", "2a", 0, 0, 0], ["Hg", "4f", 0.25, 0.25, 0.5], ["Mo", "2d", 0, 0.5, 0.5], ["Te", "4i", 0.1989, 0, 0.1026], ["F", "4i", 0.3977, 0, 0.7311], ["F", "8j", 0.0739, 0.2961, 0.7133]], "relaxed_in": "r²SCAN+U+rVV10 (U = 2.7 eV on Mo)", "before_relaxation": {"source": "a calculated one from the Alexandria database", "space_group": "C2/m", "cell": {"a": 14.177, "b": 7.321, "c": 5.359, "beta": 105.06}, "sites": [["Hg", "2a", 0, 0, 0], ["Hg", "4f", 0.25, 0.25, 0.5], ["Mo", "2d", 0, 0.5, 0.5], ["Te", "4i", 0.1971, 0, 0.1166], ["F", "4i", 0.4042, 0, 0.7128], ["F", "8j", 0.0789, 0.2962, 0.7103]]}}, "notes_on_the_results": {"notes": ["The lowest orders that were compared lie within 1 meV per magnetic atom of each other, so in this method the crystal would order only below about 10 K, if at all, unless other pairs of spins couple more strongly.", "The strongest bonds, judged by their lengths, form layers and separate MoF₆ groups, and the shortest contact between those is Hg–F at 2.80 Å.", "Started from a learned potential's guess instead, DFT relaxes the crystal into another form, which isn't clearly lower.", "The formation energy is relative to solid Hg, Mo's fitted energy, trigonal Te and F₂'s fitted energy.", "The magnetic order is undecided, since the lowest states are too close to rank with confidence.", "The gap depends on the order: in r²SCAN+U+rVV10 and on the same k-points, another state, with opposed spins and no net moment, has a gap that is 0.15 eV wider.", "Occupations of the d shells' natural orbitals, out of 1 for each spin, with U = 2.7 eV on Mo: Mo, majority 0.97 × 2, 0.30, 0.29, 0.23 and minority 0.27 × 2, 0.18, 0.15, 0.14.", "The electrons with a U may settle in several states, and this is the lowest that a search found in this cell.", "The band gap is indirect, from Γ to a point near k = (0.01, 0.37, −0.49). Both edges of the gap belong to the majority spin. The least direct gap within one spin lies at a point near k = (0.01, 0.37, −0.49). Here k is in the reciprocal axes of the conventional cell.", "The gap in r²SCAN+U+rVV10 may be too narrow, but a U on Mo or W can also open a gap in a crystal that is really a metal."]}, "run_times": {"relaxation_and_ground_state": ["The learned potential PET-MAD, first guess at the structure, which DFT may not use (12 atoms): 19 s on 4 vCPUs (Intel Xeon).", "r²SCAN+U+rVV10 single point, 20 runs (12 atoms): from 14 s (24 k-points, spin-polarised, light settings) to 61 s (36 k-points, spin-polarised) on 4 vCPUs (Intel Xeon), summing to 8.6 min.", "r²SCAN+U+rVV10 single point, 15 runs (spin-polarised, light settings): from 9 s (12 atoms, 128 k-points) to 28 s (24 atoms, 64 k-points) on 16 vCPUs (Intel Xeon), summing to 3.9 min.", "r²SCAN+U+rVV10 search for the lowest filling of the orbitals, 4 runs (12 atoms, spin-polarised, light settings): from 31 s (12 k-points) to 6.5 min (9 k-points) on 4 vCPUs (Intel Xeon), summing to 14 min.", "r²SCAN+U+rVV10 relaxation, 12 runs (spin-polarised): from 11 s (12 atoms, 24 k-points, 7 steps) to 2.3 min (24 atoms, 120 k-points, 2 steps) on 16 vCPUs, summing to 7.9 min.", "r²SCAN+U+rVV10 single point with band energies, 4 runs (12 atoms, spin-polarised): from 12 s (30 k-points, bands at 18 k-points) to 34 s (192 k-points, bands at 105 k-points) on 16 vCPUs (Intel Xeon), summing to 94 s.", "r²SCAN+U+rVV10+SOC single point with band energies (12 atoms, 30 k-points, bands at 18 k-points): 30 s on 16 vCPUs (Intel Xeon).", "Together these used 5.2 vCPU-hours."]}}